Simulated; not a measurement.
{"formula": "ZrMo2", "space_group": "Fd-3m", "property": "the elastic constants, and the bulk, shear and Young's moduli", "method": {"name": "small strains, starting from the crystal as relaxed in revTPSS", "program": "VASP 6.6.1", "run_in": "revTPSS", "as_run": ["VASP strained the relaxed crystal, in revTPSS."], "in_general": "The cell is strained slightly along each independent direction, its atoms are relaxed, and the elastic constants are read from the stresses, in the ground state's own method and magnetic order. The moduli are Hill's means for a dense polycrystal at 0 K. They say how a perfect crystal gives at first, and nothing of when it yields or breaks. Our DFT code, VASP or ABINIT gives the forces and stresses, and our own scripts fit the constants to them. Outside our DFT code they also relax the atoms, and they correct VASP's stress for its cutoff."}, "notes": ["VASP strained the relaxed crystal, in revTPSS."], "structure": {"origin_choice": 2, "cell": {"a": 7.554}, "sites": [["Zr", "8a", 0.125, 0.125, 0.125], ["Mo", "16d", 0.5, 0.5, 0.5]], "relaxed_in": "revTPSS", "starting_structure": "a measured one from the Crystallography Open Database"}, "values": {"bulk_modulus_in_GPa": 203, "shear_modulus_in_GPa": 64, "Young's_modulus_in_GPa": 174}, "notes_on_the_results": {"notes": ["Elastic constants in GPa (atoms relaxed under strains of about 2%): C₁₁ = 277, C₁₂ = 166, C₄₄ = 70.5.", "A polycrystal, by Hill's mean: bulk modulus 203 GPa, shear modulus 64.0 GPa, Young's modulus 174 GPa, Poisson's ratio 0.36."]}, "run_times": {"this_calculation": ["The learned potential PET-OMat, finite-difference Hessian to precondition DFT's relaxation, 2 runs (6 atoms): 9 s each on 4 vCPUs (AMD EPYC).", "VASP, revTPSS relaxation in a fixed cell for the elastic constants (6 atoms, 13×13×13 k-mesh, 2 steps): 5.5 min on 32 vCPUs (Intel Xeon).", "VASP, revTPSS relaxation in a fixed cell for the elastic constants (6 atoms, 13×13×13 k-mesh, 2 steps): 13 min on 16 vCPUs (AMD EPYC).", "Together these used 6.4 vCPU-hours."]}}